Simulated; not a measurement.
{"formula": "In7Ga2Sn2", "space_group": "C2/m", "property": "relaxed structure and formation energy", "method": {"name": "r²SCAN", "program": "dft", "known_error": "On alloys and other crystals with few anions or none in our tests, it missed measured formation enthalpies by 0.05 eV per atom and volumes by 1.5% on average. Its competing phases and elements may have used any of our builds. Put on one zero, their energies agreed within 0.13 meV per atom in nine of ten, but about one magnetic run in fifty ended in another state."}, "notes": ["The hull is built from a list of measured and predicted phases of these elements, in the same method. Most of those were relaxed by a learned potential and then loosely by DFT, which in a few left the potential's cell as it was.", "The states at the Fermi level are averaged over about 0.1 eV.", "A label such as In1 counts that element's sites, in the structure's order.", "The formation energy is relative to tetragonal In, α-Ga and grey Sn.", "Our list of phases has no other structure of this formula, so none was compared.", "r²SCAN puts grey tin, the reference for Sn, about 0.1 eV per atom too far below white tin, the metal (against the real difference in Mehl et al., arXiv:2010.07168). So a metal's formation energy can be about 0.1 eV too high for each Sn atom, as our fit to measured intermetallics also finds, with a wide scatter. That changes its energy above the hull only where elemental Sn is a competing phase."], "caution": "Some of these results are doubtful; see the notes after them.", "structure": {"cell": {"a": 7.037, "b": 9.039, "c": 8.983, "beta": 101.61}, "sites": [["In", "2a", 0, 0, 0], ["In", "4i", 0.2148, 0, 0.7302], ["In", "8j", 0.1016, 0.3218, 0.8553], ["Ga", "4i", 0.2128, 0, 0.3851], ["Sn", "4h", 0, 0.2619, 0.5]], "relaxed_in": "r²SCAN", "before_relaxation": {"source": "a calculated one from the Alexandria database", "space_group": "C2/m", "cell": {"a": 6.778, "b": 9.459, "c": 8.987, "beta": 90.44}, "sites": [["In", "2a", 0, 0, 0], ["In", "4i", 0.2611, 0, 0.7171], ["In", "8j", 0.1363, 0.3156, 0.8499], ["Ga", "4i", 0.1615, 0, 0.3886], ["Sn", "4h", 0, 0.2891, 0.5]]}}, "values": {"formation_energy_eV_per_atom": 0.08, "energy_above_hull_meV_per_atom": 92, "cohesive_energy_eV_per_atom": 2.56, "band_gap_eV": 0.0, "states_at_fermi_level_per_eV_per_atom": 0.41, "unenhanced_sommerfeld_coefficient_mJ_per_K2_per_mol_of_atoms": 0.96, "density_g_per_cm3": 7.0, "volume_Å3_per_atom": 25.44, "magnetic_order": "none", "formation_energy_with_spin_orbit_eV_per_atom": 0.08, "band_gap_with_spin_orbit_eV": 0.0, "states_at_fermi_level_with_spin_orbit_per_eV_per_atom": 0.41, "dimensions_of_bonding": 3, "is_polar": false, "nearest_neighbours_Å": {"In–Ga": 2.98, "Ga–Sn": 2.99, "In–In": 3.1}, "neighbours": {"In1": "10 In (2 at 3.10, 4 at 3.27 and 4 at 3.32 Å) and 2 Ga at 3.48 Å", "In2": "2 Ga at 2.98 and 3.10 Å, 5 In (1 at 3.10, 2 at 3.17 and 2 at 3.27 Å) and 2 Sn at 3.30 Å", "In3": "7 In at 3.17 to 3.32 Å, 1 Sn at 3.17 Å and 1 Ga at 3.18 Å", "Ga": "5 In at 2.98 to 3.48 Å and 4 Sn (2 at 2.99 and 2 at 3.09 Å)", "Sn": "4 Ga (2 at 2.99 and 2 at 3.09 Å), 4 In (2 at 3.17 and 2 at 3.30 Å) and 2 Sn at 3.53 Å"}, "shortest_distances_of_other_pairs_Å": {"Ga–Ga": 3.96}, "lowest_mixture_of_other_formulas": [{"formula": "In", "space_group": "Cmce", "share_of_atoms": 0.636, "formation_energy_eV_per_atom": -0.019, "lies_below_the_elements_reference": true, "structure_is_by_analogy": true}, {"formula": "Ga", "share_of_atoms": 0.182}, {"formula": "Sn", "share_of_atoms": 0.182}], "energy_above_that_mixture_meV_per_atom": 92}, "notes_on_the_results": {"notes": ["DFT reaches this structure both by itself and after a learned potential has taken the relaxation's first steps. No distortion of lower symmetry was looked for, except any that an order of spins or orbitals brings, so the crystal may be unstable against one.", "The values with spin–orbit coupling rest on a further run, with no atom moved. All the others leave it out. The coupling's change in the states at the Fermi level is only rough, above all near a band's edge, since its tetrahedra aren't corrected for the bands' curvature.", "In a separate calculation of its elastic constants at 0 K, a strain lowered the structure's energy, so it came out mechanically unstable. These values are for it undistorted.", "No moments survive from a start with parallel spins."]}, "run_times": {"relaxation_and_ground_state": ["The learned potential PET-MAD, first guess at the structure, which DFT may not use (11 atoms): 11 s on 4 vCPUs (AMD EPYC).", "r²SCAN single point, 3 runs (11 atoms): from 10 s (120 k-points, light settings) to 19 s (32 k-points, spin-polarised) on 4 vCPUs (AMD EPYC), summing to 43 s.", "r²SCAN single point, 2 runs (11 atoms): 8 s (120 k-points, spin-polarised, light settings) and 12 s (360 k-points) on 16 vCPUs (AMD EPYC).", "r²SCAN relaxation, 11 runs (11 atoms): from 13 s (48 k-points, 10 steps) to 32 s (360 k-points, 8 steps) on 16 vCPUs (AMD EPYC), summing to 4.2 min.", "r²SCAN single point with band energies (11 atoms, 180 k-points, bands at 222 k-points): 18 s on 16 vCPUs (AMD EPYC).", "r²SCAN single point with density of states (11 atoms, 75 k-points, 600-point k-mesh for the density of states): 13 s on 16 vCPUs (AMD EPYC).", "r²SCAN+SOC single point with density of states (11 atoms, 75 k-points, 600-point k-mesh for the density of states): 38 s on 16 vCPUs (AMD EPYC).", "Together these used 94 vCPU-minutes."]}}